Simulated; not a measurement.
{"step": "SiH3N(CH3)2* → N(CH3)2* + SiH3*", "covered_by": "N(CH3)2*, 4 in the cell, or 3.8 a nm²", "face": "δ-Ni₂Si(100)", "about": "Part of a network of reactions for the thermal atomic layer deposition of Ni2Si on itself. The slab was cut from the crystal at rev-vdW-DF2's lattice (a = 5.016, b = 3.715, c = 7.040 Å), and is 6.9 Å thick, with its lowest 44% of atoms held and Ni outermost. In rev-vdW-DF2 it had the lowest surface energy, by only 1 to 3%, of 57 endings of 9 low-index faces that aren't polar, each in its smallest cell, at chemical potentials midway between those of the film's equilibria with its two neighbouring solids. In rev-vdW-DF2's tests of this slab with Cl, CO and an adatom, a finer k-mesh than the energies' moved an energy of adsorption by up to 0.007 eV (0.5%), a wider cell (where the site was the same) by 0.009 eV (0.7%), and more held layers by 0.07 eV (5.0%), where the percentages are of those energies' mean size. The film is taken to be this form of the crystal, though it may grow in another, or be amorphous.", "method": "Plane-wave PAW DFT in our DFT code. rev-vdW-DF2 made the structures and vibrations, from starts that learned potentials proposed, and r²SCAN+rVV10, optB88-vdW and RPBE are single points on those structures. optB88-vdW is close kin to rev-vdW-DF2, so their agreement shows little. RPBE has no dispersion, so it binds large fragments too weakly, to the slab and to each other. A star marks what is adsorbed. Energies are electronic, with no zero-point energy unless they say so. PET-MAD ran with D3 dispersion. The slab is Ni48Si24, with its lowest 32 atoms held, in a cell of 1.05 nm² by 25 Å, with a dipole correction. Its k-mesh is 2×2 shifted for structures and 3×3 for energies, which are extrapolated from a Gaussian smearing of 0.2 eV. Each energy had a search for lower electronic states. rev-vdW-DF2's also tested for a magnet, and the other methods have spin only where it found one. In a bond or a structure the slab's atoms are marked (s) and the layer's (l), and z is from the slab's highest atom under the layer alone. Atoms count as bonded within 1.22 times the sum of their covalent radii plus 0.1 Å, and hollows of different stacking aren't told apart. Wavenumbers are with the slab held still, so by the reduced mass the stretch of a bond to one of its atoms is too low, by up to about half where that atom is much the lighter. The layer is held still too, so the stretch of a heavy atom's bond to one of its light atoms can be several times too low. The layer's copies are spectators, and whatever the equation names is added to them. Every structure has that same count, which stay whole on the slab but are arranged anew, and its energy is taken against the layer alone, as its own search arranged it, which needn't be the lowest way. What is added can squeeze the spectators into the rest of a small cell, which can cost more than on a wide face at this coverage. Only a metal atom that is added, bare or in a complex, may bond to spectators, and not if one of its ligands is their like. Any other bond to one counts as another species, and so as another step. Whether such a layer would form, or last at a process's temperature, isn't tested here. Each reactant and product is at its lowest found, in a cell of its own with the whole layer. But SiH3N(CH3)2* was sought by landing the free molecule, so a lower form may lie behind a barrier. A path may pass through such a form, and the values still count from the given one.", "the_layer_alone_in_rev-vdW-DF2": {"copies_by_their_bonds": {"N to 1 Ni and 1 Si": 2, "N to 2 Ni": 2}}, "search": "The learned potential PET-MAD began 18 scans and 40 guesses with the bonds half made, tried tops in 112 further arrangements of the spectators, and refined the lowest. DFT tried 1 of its lowest paths, and a lower one may exist. Moves between sites, of the spectators too, are taken to be faster than the step.", "known_errors": ["Against 15 barriers of small molecules on Ru, Rh, Ir and NiAl, derived from measurements (three are those of functionals that match molecular beams, one of them RPBE), the mean absolute error was 0.41 eV (46% of the mean size) in rev-vdW-DF2, 0.50 (55%) in r²SCAN+rVV10, 0.35 (39%) in optB88-vdW and 0.16 (18%) in RPBE. On average rev-vdW-DF2 put the 7 from the gas 0.56 eV (77%) too low, the 5 splittings on the surface 0.29 eV (31%) too low and the 3 recombinations 0.28 eV (22%) too high. In rev-vdW-DF2, 29 differences between them of over 0.2 eV (0.87 on average) were 58% off, and 86% had the right sign. So rev-vdW-DF2 missed our pass mark (0.2 eV and 25%, with differences under 50% off and 85% right in sign). RPBE met it. Trends between faces are barely tested. No measured case had a halogen, a precursor or a large ligand, or was on Mo or a silicide.", "That check is of clean faces. Among spectators only two values were checked, water's binding among O on Ru and CO's barrier to burning among O on Rh (with 0.44 of a layer, against the measured 0.5), and the mean absolute error was 0.18 eV (20% of the mean size) in rev-vdW-DF2, 0.33 (37%) in r²SCAN+rVV10, 0.18 (21%) in optB88-vdW and 0.27 (30%) in RPBE. These are too few for a pass.", "A lower arrangement may exist. A fragment that is no step's reactant has seldom had such a start.", "Of 161 random states and tops on covered faces, a search twice as long from another seed found one lower by over 0.1 eV for 29 (18%), by 1.12 eV at most, and only a higher one for 25. It found one for 1 of the 2 that had none.", "In 14 random cases with no spin in the narrower cells, VASP's r²SCAN+rVV10 gave the saddles' heights over their two ends within 0.008 eV of this program's on average (1.0% of their mean size), and 0.04 eV at worst."], "outcome": "The top is a saddle that was converged on DFT's forces, with a negative curvature along its mode. DFT relaxations from its two sides gave the structures before and after it. Those could stop at 0.05 eV/Å, so either may be a shelf and no true minimum.", "top_above_the_reactants_eV": {"covered": {"rev-vdW-DF2": 1.97, "r²SCAN+rVV10": 1.77, "optB88-vdW": 2.05, "RPBE": 2.22, "range": "0.45 eV, 22% of their mean size (0.28 eV without RPBE)"}, "clean": {"rev-vdW-DF2": 0.89, "r²SCAN+rVV10": 0.93, "optB88-vdW": 0.89, "RPBE": 1.05}}, "top_above_the_free_molecule_eV": {"covered": {"rev-vdW-DF2": 0.63, "r²SCAN+rVV10": 0.0, "optB88-vdW": 0.63, "RPBE": 2.64, "range": "2.64 eV, 271% of their mean size (0.63 eV without RPBE)", "signs": "too near zero to tell"}, "clean": {"rev-vdW-DF2": -1.37, "r²SCAN+rVV10": -1.62, "optB88-vdW": -1.27, "RPBE": -0.09}}, "rise_of_the_top_from_the_clean_face_eV": {"rev-vdW-DF2": 2.0, "r²SCAN+rVV10": 1.62, "optB88-vdW": 1.9, "RPBE": 2.74, "range": "1.12 eV, 54% of their mean size (0.38 eV without RPBE)", "signs": "agree"}, "entrance": {"about": "A rough estimate of what it costs to get through the layer. PET-MAD pressed the molecule through the layer onto the slab and lifted it off in several ways, and DFT relaxed only the highest point of the lowest one or two, with the height of its centre held and springs that keep its bonds from stretching far, which can raise it. A point whose layer then moved by over 0.8 Å is passed over, so the easiest way in may be lower. It lay 2.5 Å from the slab. That is no saddle, it includes any rearranging of the layer, and the factor has no entropy. In rev-vdW-DF2 it takes 1.0 eV/Å to hold it there, so it's on a steep slope, and the top lies elsewhere. The layer moved by up to 0.6 Å in that relaxation, so a point further in may lie higher.", "above_the_free_molecule_eV": {"rev-vdW-DF2": 0.4, "r²SCAN+rVV10": 0.12, "optB88-vdW": 0.34, "RPBE": 1.75, "range": "1.63 eV, 250% of their mean size (0.28 eV without RPBE)", "signs": "agree"}, "°C": [200, 300, 400], "log10_Boltzmann_factor": {"rev-vdW-DF2": [-4.2, -3.5, -3.0], "r²SCAN+rVV10": [-1.3, -1.0, -0.9], "optB88-vdW": [-3.6, -3.0, -2.6], "RPBE": [-18.7, -15.4, -13.1], "range": [17.4, 14.4, 12.2], "range_without_RPBE": [2.9, 2.5, 2.1]}}, "rates": {"about": "By transition-state theory, at kT/h over the highest in free energy of the top and the two sides, with no tunnelling, diffusion or count of equivalent paths. Where two fragments meet, a constant is per site, and is to be multiplied by both coverages. The adsorbate's atoms vibrate harmonically on a rigid slab, with imaginary modes and those under 50 cm⁻¹ raised to that, which understates the entropy of what is loosely bound. They leave out the layer's own vibrations and the entropy of its arrangements. The products apart have no energy here, so no rise to them is counted.", "°C": [200, 300, 400], "forward": {"rev-vdW-DF2_zero_point_change_to_the_top_eV": 0.05, "rev-vdW-DF2_prefactor_over_the_top_at_300_°C_per_s": "2.3e+11", "log10_rate_constant_per_s": {"rev-vdW-DF2": [-10.2, -6.4, -3.8], "r²SCAN+rVV10": [-8.0, -4.6, -2.3], "optB88-vdW": [-11.0, -7.1, -4.4], "RPBE": [-12.8, -8.6, -5.6], "range": [4.8, 4.0, 3.3], "range_without_RPBE": [3.0, 2.5, 2.1]}}, "from_the_gas": {"about": "Of an ideal gas that is trapped at every collision, and then either leaves or takes this step, on 15 sites a nm². It assumes a free way to where the path begins, which may be a ready hole in the layer, so the real chance may be orders of magnitude lower, as by the entrance's factor.", "collisions_per_site_and_s_at_10_Pa": [9300.0, 8500.0, 7800.0], "log10_chance_per_collision_if_the_way_in_is_free": {"rev-vdW-DF2": [-14.6, -13.2, -12.2], "r²SCAN+rVV10": [-7.8, -7.6, -7.5], "optB88-vdW": [-14.5, -13.2, -12.2], "RPBE": [-36.0, -30.9, -27.3], "range": [28.2, 23.3, 19.8], "range_without_RPBE": [6.8, 5.6, 4.7]}}}, "in_rev-vdW-DF2": {"apart": {"SiH3N(CH3)2*": "Si to 2 Ni; H to 1 Ni (×2)"}, "along_the_path": {"before": {"eV_against_the_top_on_the_structures_mesh": -0.63, "parting_N5–Si10_Å": 1.82, "bonded": "N to 1 Ni; Si to 2 Ni; H to 1 Ni"}, "top": {"eV_against_the_top_on_the_structures_mesh": 0.0, "parting_N5–Si10_Å": 2.11, "bonded": "N to 1 Ni and 1 Si; Si to 2 Ni; H to 1 Ni"}, "after": {"eV_against_the_top_on_the_structures_mesh": -0.33, "parting_N5–Si10_Å": 2.88, "bonded": "N to 1 Ni and 1 Si; Si to 2 Ni; H to 1 Ni"}}, "at_the_top": {"bonds_to_the_slab_Å": {"N5–Ni(s)": [2.16], "N5–Si(s)": [2.2], "Si10–Ni(s)": [2.21, 2.32], "H12–Ni(s)": [1.55]}, "own_bonds_Å": {"C1–N5": 1.48, "N5–C6": 1.48, "N5–Si10": 2.11, "Si10–H11": 1.48, "Si10–H12": 1.82, "Si10–H13": 1.47}, "bader_charge_e": -0.17, "bader_charges_e": {"C1": 0.28, "N5": -1.27, "C6": 0.29, "Si10": 2.09}, "work_function_eV": {"the_layer_alone": 3.63, "with_it": 3.72}, "moment_of_the_cell_μB": 0.67, "wavenumbers_cm-1": "187i 139 177 197 259 273 306 323 337 355 382 426 449 498 765 808 868 891 936 1017 1083 1118 1133 1195 1382 1400 1410 1418 1441 1453 1709 2217 2295 2909 2918 2998 3002 3018 3036", "to_the_nearest_spectators_Å": ["H11–H(l) 1.83", "H7–H(l) 1.88", "H12–H(l) 2.17"], "structure_Å": "C1 0.00 0.00 2.00; H2 -0.28 -0.26 3.04; H3 0.72 0.83 2.00; H4 0.47 -0.87 1.54; N5 -1.20 0.36 1.22; C6 -1.96 1.49 1.79; H7 -1.50 2.44 1.52; H8 -2.98 1.48 1.37; H9 -2.02 1.40 2.88; Si10 -2.44 -1.32 1.54; H11 -3.15 -0.58 2.61; H12 -3.72 -2.62 1.46; H13 -1.42 -2.14 2.21; Si(s) -0.37 1.16 -0.65; Ni(s) -1.94 -0.56 -0.60; Ni(s) -3.62 -2.31 -0.05; H(l) -4.73 -0.05 3.35; H(l) -0.57 3.72 2.54; H(l) -3.92 -4.75 1.85"}}, "notes": ["In RPBE the reactant lies above the free molecule at this structure, so barriers and rates from that state mean little there."], "doubts": ["Some of these results are doubtful; see the notes after them."], "notes_on_the_results": {"doubts": ["SiH3N(CH3)2*, with the layer, moves an atom of the slab by about 0.93 Å, so it doesn't simply lie on the face as that was cut.", "In rev-vdW-DF2 1 of 5 starts of SiH3N(CH3)2* on the clean face didn't stay as they were. The lowest of those became SiH2N(CH3)2* + H*, 0.04 eV below the given state, which may be short-lived.", "On PET-MAD 17 of 112 starts of SiH3N(CH3)2* on the clean face broke up, so it may split as it lands. Its state is only the lowest that stayed whole.", "The top has a moment in r²SCAN+rVV10 that differs from rev-vdW-DF2's by over 2 μB, so that energy may include the slab's own magnetism."]}, "run_times": ["a search for a fragment's layers with the learned potential PET-MAD (144 atoms): 4,009 s on 16 vCPUs (AMD EPYC).", "anneals by molecular dynamics, and relaxations with a learned potential, and not DFT (108 atoms): 67 s on one shared H100.", "relaxations with a learned potential, and not DFT (108 atoms): 2 s on one shared H100.", "rev-vdW-DF2 relaxation of a slab in our DFT code, 5 runs (108 atoms): 84 to 255 s each on 16 vCPUs (AMD EPYC, Intel Xeon).", "rev-vdW-DF2 single point on a slab in our DFT code, with a search for lower electronic states, 3 runs (108 to 121 atoms): 29 to 2,389 s each on 16 vCPUs (AMD EPYC, Intel Xeon).", "a search for a fragment's poses with the learned potential PET-MAD (85 atoms): 817 s on 16 vCPUs (AMD EPYC).", "a search for a step's saddles with the learned potential PET-MAD, 2 runs (85 to 121 atoms): 651 to 4,251 s each on 16 vCPUs (AMD EPYC, Intel Xeon).", "a search for a fragment's poses among spectators with the learned potential PET-MAD (121 atoms): 1,201 s on 16 vCPUs (Intel Xeon).", "rev-vdW-DF2 search for a saddle and its ends in our DFT code, with the learned potential PET-MAD choosing the steps (121 atoms): 669 s on 16 vCPUs (Intel Xeon).", "r²SCAN+rVV10 single point on a slab in our DFT code, with a search for lower electronic states (108 atoms): 175 s on 16 vCPUs (AMD EPYC).", "optB88-vdW single point on a slab in our DFT code, with a search for lower electronic states (108 atoms): 49 s on 16 vCPUs (AMD EPYC).", "RPBE single point on a slab in our DFT code, with a search for lower electronic states (108 atoms): 42 s on 16 vCPUs (AMD EPYC).", "r²SCAN+rVV10 single point on a slab in our DFT code, with a search for lower electronic states (121 atoms): 660 s on 32 vCPUs (AMD EPYC).", "optB88-vdW single point on a slab in our DFT code, with a search for lower electronic states (121 atoms): 263 s on 32 vCPUs (AMD EPYC).", "RPBE single point on a slab in our DFT code, with a search for lower electronic states (121 atoms): 193 s on 32 vCPUs (AMD EPYC).", "rev-vdW-DF2 force constants of an adsorbate by finite differences in our DFT code, 3 runs (121 atoms): 702 to 837 s each on 16 vCPUs (AMD EPYC, Intel Xeon)."]}